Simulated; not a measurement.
{"formula": "BaZn(SeO3)2", "space_group": "P2_1/c", "property": "electric field gradients and quadrupole couplings", "method": {"name": "r²SCAN", "program": "dft", "known_error": "In our tests on 74 crystals, 83 quadrupole couplings of various elements lay typically 10% from the measured ones, and within 25% four times in five, though small ones can be far off."}, "notes": ["The gradients are for atoms at rest. Vzz is the tensor's principal value of largest size. A coupling is the size of eQVzz/h, for the isotope's tabulated quadrupole moment Q (Stone, IAEA, INDC(NDS)-0833, 2021). A site's number counts its element's sites in the structure's order.", "The remaining notes are on the crystal's structure and ground state.", "The gap in r²SCAN is typically 20 to 30% too narrow, by our tests."], "caution": "The crystal's structure or ground state is in some doubt; see the notes after the results.", "structure": {"cell": {"a": 5.552, "b": 16.6, "c": 8.53, "beta": 123.26}, "sites": [["Ba", "4e", 0.0237, 0.2186, 0.1482], ["Zn", "4e", 0.2616, 0.0806, 0.9044], ["Se", "4e", 0.2852, 0.5661, 0.1701], ["Se", "4e", 0.4508, 0.6326, 0.8362], ["O", "4e", 0.0849, 0.6491, 0.6904], ["O", "4e", 0.1079, 0.6533, 0.1036], ["O", "4e", 0.191, 0.5298, 0.3184], ["O", "4e", 0.3667, 0.0928, 0.1638], ["O", "4e", 0.4548, 0.2179, 0.5408], ["O", "4e", 0.4563, 0.1521, 0.8225]], "relaxed_in": "r²SCAN", "starting_structure": "a calculated one from the Materials Project"}, "values": {"sites": {"Ba": {"Vzz_1e21_V_per_m2": 5.93, "asymmetry": 0.65, "isotope": "137Ba", "quadrupole_coupling_size_MHz": 33.8, "highest_NQR_line_MHz": 18.1}, "Zn": {"Vzz_1e21_V_per_m2": 3.58, "asymmetry": 0.51, "Vzz_axis": "at 82° to its shortest bond (to O)", "isotope": "67Zn", "quadrupole_coupling_size_MHz": 10.6, "highest_NQR_line_MHz": 3.03}, "Se1": {"Vzz_1e21_V_per_m2": -34.5, "asymmetry": 0.19}, "Se2": {"Vzz_1e21_V_per_m2": -35.2, "asymmetry": 0.21}, "O1": {"Vzz_1e21_V_per_m2": 13.6, "asymmetry": 0.2, "isotope": "17O", "quadrupole_coupling_size_MHz": 8.41, "highest_NQR_line_MHz": 2.5}, "O2": {"Vzz_1e21_V_per_m2": 13.5, "asymmetry": 0.13, "isotope": "17O", "quadrupole_coupling_size_MHz": 8.38, "highest_NQR_line_MHz": 2.5}, "O3": {"Vzz_1e21_V_per_m2": 13.3, "asymmetry": 0.38, "isotope": "17O", "quadrupole_coupling_size_MHz": 8.21, "highest_NQR_line_MHz": 2.4}, "O4": {"Vzz_1e21_V_per_m2": 13.2, "asymmetry": 0.41, "isotope": "17O", "quadrupole_coupling_size_MHz": 8.19, "highest_NQR_line_MHz": 2.38}, "O5": {"Vzz_1e21_V_per_m2": 14.2, "asymmetry": 0.15, "isotope": "17O", "quadrupole_coupling_size_MHz": 8.78, "highest_NQR_line_MHz": 2.62}, "O6": {"Vzz_1e21_V_per_m2": 13.5, "asymmetry": 0.25, "isotope": "17O", "quadrupole_coupling_size_MHz": 8.34, "highest_NQR_line_MHz": 2.47}}}, "ground_state": {"method": "r²SCAN", "program": "dft", "energy_above_hull_meV_per_atom": 0, "magnetic_order": "none"}, "notes_on_the_results": {"notes": ["The remaining notes are on the crystal's structure and ground state.", "Learned potentials relaxed some other structures of this formula and put them higher, and DFT didn't calculate them, so one may still be lower."]}, "run_times": {"this_property": ["r²SCAN single point with electric field gradients (40 atoms, 72 k-points): 24 s on 16 vCPUs (AMD EPYC)."]}}